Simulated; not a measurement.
{"formula": "C9H14BrCl3", "space_group": "P-1", "property": "orbital make-up of the electronic states", "method": {"name": "r²SCAN+rVV10, with Löwdin's projections of the states", "program": "our DFT code", "known_error": "In our tests on 61 crystals, our DFT code and VASP agreed within 0.05 eV on a centre and 1 point on a share nine times in ten, but another choice of orbitals often changes a share by 10 to 60% of itself, and typically moves a centre by 0.1 eV, or by 0.3 for an early metal's d and 0.7 for a metal's p."}, "notes": ["Our DFT code projects the states on free atoms' orbitals, made orthogonal by Löwdin's method, and our own script averages over energy, so counts and shares are approximate.", "A shell's centre is the mean energy of the middle 80% of its filled states, over all its element's atoms, and its marks are the means around their 10% and 90% points. Its count includes its share of the bonds, so a formally empty shell has one too.", "Energies are from the valence-band top, and states are counted down to −12 eV, or −17 for C 2p, Br 4p and Cl 3p. A shell may have gaps between its marks, so its centre is a mean and needn't be a level. Weight in a distant band can pull a mark far out, and the centre too.", "The shares of the highest filled and the lowest empty state are means over any states that are degenerate with them. Those within 0.3 eV can differ, since a flatter band nearby can outweigh that state.", "These states are calculated without spin–orbit coupling, which would split Br 4p.", "The remaining notes are on the crystal's structure and ground state.", "In a crystal of molecules, the gap in r²SCAN+rVV10 was typically 35 to 45% narrower than by G₀W₀ in our tests."], "caution": "Some of these results are doubtful; see the notes after them.", "structure": {"cell": {"a": 7.433, "b": 8.739, "c": 9.116, "alpha": 89.5, "beta": 77.97, "gamma": 71.65}, "sites": [["C", "2i", 0.0498, 0.3605, 0.1671], ["C", "2i", 0.0804, 0.4852, 0.2677], ["C", "2i", 0.1308, 0.1816, 0.1948], ["C", "2i", 0.2934, 0.482, 0.2461], ["C", "2i", 0.3068, 0.6532, 0.2327], ["C", "2i", 0.353, 0.111, 0.1693], ["C", "2i", 0.3564, 0.2434, 0.4225], ["C", "2i", 0.3962, 0.3973, 0.3689], ["C", "2i", 0.4266, 0.0968, 0.3136], ["H", "2i", -0.0089, 0.6044, 0.2435], ["H", "2i", 0.0235, 0.4705, 0.3858], ["H", "2i", 0.0626, 0.1577, 0.3074], ["H", "2i", 0.1069, 0.6108, 0.8223], ["H", "2i", 0.0839, 0.1149, 0.1174], ["H", "2i", 0.1084, 0.3784, 0.0498], ["H", "2i", 0.2005, 0.2661, 0.4644], ["H", "2i", 0.3509, 0.482, 0.4676], ["H", "2i", 0.3744, 0.4224, 0.1362], ["H", "2i", 0.3956, -0.0035, 0.3739], ["H", "2i", 0.4004, -0.0101, 0.1154], ["H", "2i", 0.4216, 0.1818, 0.091], ["H", "2i", 0.4197, 0.2102, 0.5206], ["H", "2i", 0.4472, 0.6289, 0.6695], ["Br", "2i", 0.2823, 0.9811, 0.7415], ["Cl", "2i", 0.1704, 0.7806, 0.3981], ["Cl", "2i", 0.2188, 0.7436, 0.0737], ["Cl", "2i", 0.4461, 0.348, 0.7945]], "relaxed_in": "r²SCAN+rVV10", "starting_structure": "a measured one from the Crystallography Open Database"}, "values": {"filled_shells": {"C 2p": {"electrons_per_atom": 3.1, "centre_eV": null, "lower_mark_eV": null, "upper_mark_eV": -1.3}, "H 1s": {"electrons_per_atom": 0.7, "centre_eV": -4.16, "lower_mark_eV": -9.5, "upper_mark_eV": -1.2}, "Br 4p": {"electrons_per_atom": 5.2, "centre_eV": -0.7, "lower_mark_eV": -3.7, "upper_mark_eV": 0.0}, "Cl 3p": {"electrons_per_atom": 5.1, "centre_eV": -2.46, "lower_mark_eV": -6.2, "upper_mark_eV": -1.0}}, "shares_within_0.3_eV_of_the_valence_band_top_percent": {"Br 4p": 83, "C 2p": 9, "Cl 3p": 4, "H 1s": 3, "the rest": 1}, "shares_within_0.3_eV_of_the_conduction_band_bottom_percent": {"Cl 3p": 41, "C 2p": 15, "H 1s": 3, "Br 4p": 1, "the rest": 41}, "shares_of_the_highest_filled_state_percent": {"Br 4p": 82, "C 2p": 9, "Cl 3p": 5, "H 1s": 3, "the rest": 1}, "shares_of_the_lowest_empty_state_percent": {"Cl 3p": 40, "C 2p": 14, "H 1s": 3, "the rest": 42}}, "ground_state": {"method": "r²SCAN+rVV10", "program": "our DFT code", "energy_above_hull_meV_per_atom": 95, "magnetic_order": "none"}, "notes_on_the_results": {"notes": ["Part of C 2p lies far down, among the s bands, which pull its lower mark down to −10.6 eV, and can pull its centre too, which comes out at −4.34 eV, so neither is given as a value.", "The rest of the states lies in shells that aren't named, such as most elements' outer s, or in no orbital, as between the atoms. At the conduction-band bottom it is so large that the named shells are a poor description."]}, "run_times": {"this_property": ["Our DFT code, r²SCAN+rVV10 single point with density of states (54 atoms, 36 k-points, 392-point k-mesh for the density of states): 92 s on 16 vCPUs (AMD EPYC)."]}}